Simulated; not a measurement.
{"formula": "TiRhSn", "space_group": "Cm", "property": "Mössbauer parameters", "of": {"nucleus": "119Sn"}, "method": {"name": "r²SCAN", "program": "dft", "known_error": "In our tests its isomer shifts missed 27 measured ones by 0.12 mm/s on average, and its splittings were typically a quarter off, and too large for tin(II)."}, "notes": ["The parameters are for atoms at rest. Velocities are for the γ ray of 23.87 keV. The splitting has the sign of eQVzz, for the excited level's tabulated quadrupole moment Q of −132 mb (Stone, IAEA, INDC(NDS)-0833, 2021). A site's number counts its element's sites in the structure's order.", "The isomer shift is against CaSnO₃ or SnO₂, from the density at the nucleus by a straight line that is fitted to the measured shifts of 27 sites. How well it ranks similar crystals hasn't been tested.", "Spin–orbit coupling is left out, which can move the gradients at and beside Sn. In our tests it moved some heavy elements' by next to nothing, and Bi's in Bi₂Se₃ by over half.", "The remaining notes are on the crystal's structure and ground state.", "In an intermetallic compound, boride, carbide or silicide of a transition metal, the gap in r²SCAN can be too wide as well as too narrow."], "caution": "The crystal's structure or ground state is in some doubt; see the notes after the results.", "structure": {"cell": {"a": 7.623, "b": 4.558, "c": 7.379, "beta": 120.02}, "sites": [["Ti", "2a", 0, 0, 0], ["Ti", "2a", 0.0903, 0, 0.5103], ["Rh", "2a", 0.2863, 0, 0.9127], ["Rh", "2a", 0.3385, 0, 0.3526], ["Sn", "2a", 0.5549, 0, 0.7695], ["Sn", "2a", 0.6439, 0, 0.2819]], "relaxed_in": "r²SCAN", "starting_structure": "a calculated one from the Alexandria database"}, "values": {"sites": {"Sn1": {"isomer_shift_mm_per_s": 1.57, "quadrupole_splitting_mm_per_s": -0.41, "Vzz_1e21_V_per_m2": 4.91, "asymmetry": 0.02, "Vzz_axis": "at 39° to its shortest bond (to Rh)"}, "Sn2": {"isomer_shift_mm_per_s": 1.65, "quadrupole_splitting_mm_per_s": -1.78, "Vzz_1e21_V_per_m2": 21.3, "asymmetry": 0.18, "Vzz_axis": "at 61° to its shortest bond (to Rh)"}}, "mean_isomer_shift_mm_per_s": 1.61}, "ground_state": {"method": "r²SCAN", "program": "dft", "energy_above_hull_meV_per_atom": 9, "magnetic_order": "none"}, "notes_on_the_results": {"notes": ["By Löwdin's projections, Sn1's valence shell holds 1.41 s and 3.11 p electrons, of which the p orbital along the axis of Vzz holds 0.99 electrons, and the two across it 1.06 each on average; Sn2's valence shell holds 1.39 s and 3.03 p electrons, of which the p orbital along the axis of Vzz holds 0.85 electrons, and the two across it 1.09 each on average. These counts move charge from anions to cations, so they compare only between sites with like neighbours, and to about 0.03 electron. In our tests such counts followed large changes of a gradient, but not always those of about 10%. In a few test crystals an s electron was worth about +3.6 mm/s of shift, and a p electron −0.4.", "The remaining notes are on the crystal's structure and ground state.", "Learned potentials relaxed some other structures of this formula and put them higher, and DFT didn't calculate them, so one may still be lower."]}, "run_times": {"this_property": ["r²SCAN single point with electric field gradients (6 atoms, 375 k-points): 23 s on 4 vCPUs (AMD EPYC).", "r²SCAN single point (6 atoms, 375 k-points): 28 s on 4 vCPUs (AMD EPYC).", "Together these used 3.4 vCPU-minutes."]}}